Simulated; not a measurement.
{"what": "The passage of one Nb atom through monolayer GaS with one S vacancy in the upper face.", "series": ["Metals through monolayer GaS with one S vacancy in the upper face (the metal changes)", "Nb through openings in monolayer GaS (the opening changes)", "Nb through sheets with one chalcogen vacancy in the upper face (the sheet changes)"], "method": "Plane-wave PAW DFT in our DFT code, with a smooth cutoff about 360 eV, Gaussian smearing of 0.01 eV, a dipole correction and a search for lower electronic states at each minimum and top. Structures, and every value that names no other method, are from r²SCAN+rVV10 on Γ alone, at its own lattice constant. The values of HSE06+rVV10, rev-vdW-DF2, RPBE are single points at those structures, and not their own minima or saddles. HSE06's rVV10 has our DFT code's own fitted damping. RPBE has no dispersion. Each value under energies includes the change that r²SCAN+rVV10 gave on a Γ-centred 3×3 k-mesh. The periodic cell is neutral, with one guest, and the sheet free-standing, with no substrate, metal film or field. Energies are static, with no zero-point or thermal terms, and with collinear spin and no spin–orbit coupling.", "search": "The learned potential PET-MAD-S 1.6 proposed the structures: it dropped the atom on up to ten spots of each face (or of one, where they're alike) and put it at 16 random places in the sheet, all within 2.7 Å of the defect's middle, and relaxed 12 ways through, of which 1 had its minima relaxed in DFT. The minima and tops given here were then relaxed in r²SCAN+rVV10, with every atom free and the cell fixed, the tops by a climbing elastic band. The atom was also dropped into the widest channel in r²SCAN+rVV10 itself. The path is the lowest over all those hops, which may be joined through copies by symmetry. Hops that looked far lower than the highest weren't climbed. No path was tried on which the atom stays behind in place of one of the sheet's, so a lower route may exist.", "lab_check": "The barriers are unchecked, as we found no measured one for a metal's passage through a known opening. Against related measurements, mostly on supported sheets or bulk crystals, r²SCAN+rVV10 missed two of our marks. Taking a top under the free atom's energy plus 0.3 eV as passable, it gave 4 of 5 reported outcomes (3 of them inferred with DFT's help), but not the only one that was blocked, Au at bilayer silica. For K on graphene it gave a binding 46% (0.46 eV) stronger, and a height just over 7% lower, than those on graphite, against marks of 25% and 7%. It met our marks on 6 bond lengths in graphene's holes (1.2% off on average; 4 are EXAFS fits of N-doped carbon powders) and on adatoms' sites and magnetism (5 of 6 right, but not Co's site).", "known_errors": "The search can miss a lower path or minimum. A second one, with other random starts and twice the effort, moved 5 of 58 random cases' barriers by over 0.1 eV: one down by 0.4 eV (53%), and four up by 8 to 14%. Another learned potential led DFT to a barrier over 0.1 eV lower in 2 of 27 (by 4 to 5%), and to such a deeper minimum in 1 of 28 (by 7% of its binding). Cells about twice as large moved 10 barriers by 0.05 eV on average (1.5% of their mean, but 45% of the smallest), and their binding energies by up to 7%, though the cases that depend most on the k-mesh weren't among them. In 4 cases VASP, on the same structures, differed by up to 0.02 eV in the barrier (at most 8%) and up to 0.13 eV in the binding energy (29% of that one).", "definitions": "A minimum counts if the guest has pulled none of the sheet's atoms from its place and lies within 3.5 Å of the defect's axis, or else only where no other was found. A landing is the lowest such one that an atom dropped from that side relaxed into, which can lie within the sheet, or at which the proposed paths stopped at over 2.8 Å from the middle on that side, if the way from there has the same top. A barrier is the path's top over that landing, so it leaves out the energy to get away again afterwards. The binding energy is the free atom's and the empty sheet's, less that of the deepest minimum that counts, which needn't lie on the path. A height is over the sheet's middle plane, as that lies about the atom. The solid metal is bcc Nb. An atom is out of its place if it has lost over half of its bonds or, except at a landing, if the guest has taken its site. Such exchanges weren't searched for, and can lie much deeper.", "doubts": ["Some of these results are doubtful; see the notes after them."], "empty_sheet": {"cell": "Ga32S31", "unstrained_lattice_constant_A": 3.577, "faces_are_alike": false, "widest_straight_channel_radius_to_the_nuclei_A": 1.96, "cell_moment_muB": {"r²SCAN+rVV10": 0.0, "HSE06+rVV10": 0.0, "rev-vdW-DF2": 0.0, "RPBE": 0.0}, "highest_filled_and_lowest_empty_level_from_the_upper_vacuum_eV": {"r²SCAN+rVV10": [-6.12, -4.05], "HSE06+rVV10": [-6.36, -3.89]}, "about": "This is the lowest form that was found from starts near the plain cut. One whose atoms have hopped to other sites could be lower.", "largest_move_as_the_opening_relaxed_A": 0.27}, "free_atom_moment_muB": {"r²SCAN+rVV10": 5.0, "HSE06+rVV10": 5.0, "rev-vdW-DF2": 5.0, "RPBE": 5.0}, "outcome": "A trap lies on the path, out of which the atom has to climb about 2.9 eV in r²SCAN+rVV10, more than the barrier from above. On the way from below the atom meets a trap, out of which it has to climb about 2.7 eV in r²SCAN+rVV10, more than the barrier from that side. In r²SCAN+rVV10 the opening holds the atom 4.0 eV more tightly than the perfect sheet does, so getting away costs more than passing.", "energies": {"barrier_from_above_eV": {"r²SCAN+rVV10": 1.99, "HSE06+rVV10": 1.93, "rev-vdW-DF2": 1.45, "RPBE": 1.67}, "barrier_from_below_eV": {"r²SCAN+rVV10": 1.76, "HSE06+rVV10": 1.52, "rev-vdW-DF2": 1.18, "RPBE": 1.27}, "binding_energy_eV": {"r²SCAN+rVV10": 5.31, "HSE06+rVV10": 5.46, "rev-vdW-DF2": 5.73, "RPBE": 4.82}, "top_over_the_free_atom_eV": {"r²SCAN+rVV10": -2.2, "HSE06+rVV10": -2.31, "rev-vdW-DF2": -3.08, "RPBE": -1.99}, "top_over_the_deepest_minimum_eV": {"r²SCAN+rVV10": 3.11, "HSE06+rVV10": 3.15, "rev-vdW-DF2": 2.64, "RPBE": 2.83}, "deepest_minimum_over_the_solid_metal_eV": {"r²SCAN+rVV10": 1.45}, "top_over_the_solid_metal_eV": {"r²SCAN+rVV10": 4.57}, "deepest_minimum_over_an_adatom_on_the_perfect_sheet_eV": {"r²SCAN+rVV10": -3.95, "HSE06+rVV10": -4.09, "rev-vdW-DF2": -4.03, "RPBE": -3.74}, "top_over_an_adatom_on_the_perfect_sheet_eV": {"r²SCAN+rVV10": -0.84, "HSE06+rVV10": -0.94, "rev-vdW-DF2": -1.39, "RPBE": -0.92}}, "landing_from_above": {"height_A": 2.85, "nearest_neighbours_A": {"Ga": [2.53, 2.53, 2.87], "S": [2.57, 2.57]}, "guest_hirshfeld_moment_muB": 0.92, "guest_bader_charge_e": 0.93, "largest_move_of_a_sheet_atom_A": 0.43, "cell_moment_muB": {"r²SCAN+rVV10": 1.0, "HSE06+rVV10": 1.0, "rev-vdW-DF2": 1.0, "RPBE": 1.0}, "highest_filled_and_lowest_empty_level_from_the_upper_vacuum_eV": {"r²SCAN+rVV10": [-5.41, -4.07], "HSE06+rVV10": [-5.69, -3.69]}}, "landing_from_below": {"height_A": -1.96, "nearest_neighbours_A": {"S": [2.34, 2.4, 2.4], "Ga": [2.59]}, "guest_hirshfeld_moment_muB": 1.26, "guest_bader_charge_e": 1.37, "sheet_bonds_opened": ["Ga–S from 2.33 to 3.52 Å", "Ga–S from 2.33 to 4.31 Å", "Ga–S from 2.33 to 4.31 Å"], "sheet_bonds_made": ["Ga–Ga from 4.12 to 2.45 Å", "Ga–Ga from 4.11 to 2.45 Å"], "largest_move_of_a_sheet_atom_A": 2.46, "cell_moment_muB": {"r²SCAN+rVV10": 1.0, "HSE06+rVV10": 1.0, "rev-vdW-DF2": 1.0, "RPBE": 1.0}, "highest_filled_and_lowest_empty_level_from_the_upper_vacuum_eV": {"r²SCAN+rVV10": [-5.21, -4.74], "HSE06+rVV10": [-5.57, -4.65]}}, "deepest_minimum": {"height_A": 0.11, "nearest_neighbours_A": {"Ga": [2.5, 2.51, 2.51, 2.58, 2.58, 2.58], "S": [2.68]}, "guest_hirshfeld_moment_muB": 0.61, "guest_bader_charge_e": 0.75, "sheet_bonds_opened": ["Ga–Ga from 2.47 to 3.08 Å", "Ga–Ga from 2.47 to 3.09 Å"], "largest_move_of_a_sheet_atom_A": 0.43, "cell_moment_muB": {"r²SCAN+rVV10": 1.0, "HSE06+rVV10": 1.0, "rev-vdW-DF2": 1.0, "RPBE": 1.0}, "highest_filled_and_lowest_empty_level_from_the_upper_vacuum_eV": {"r²SCAN+rVV10": [-5.33, -4.45], "HSE06+rVV10": [-5.67, -4.33]}}, "top_of_the_path": {"height_A": -1.49, "nearest_neighbours_A": {"S": [2.29, 2.46, 2.69], "Ga": [2.37, 2.64, 2.67, 2.96]}, "guest_hirshfeld_moment_muB": 0.56, "guest_bader_charge_e": 1.17, "sheet_bonds_opened": ["Ga–Ga from 2.47 to 3.01 Å", "Ga–S from 2.33 to 3.14 Å", "Ga–S from 2.33 to 3.10 Å", "Ga–S from 2.33 to 2.94 Å"], "largest_move_of_a_sheet_atom_A": 1.21, "cell_moment_muB": {"r²SCAN+rVV10": 1.0, "HSE06+rVV10": 1.0, "rev-vdW-DF2": 1.0, "RPBE": 1.0}, "highest_filled_and_lowest_empty_level_from_the_upper_vacuum_eV": {"r²SCAN+rVV10": [-5.36, -4.62], "HSE06+rVV10": [-5.68, -4.44]}, "energy_of_bending_the_sheet_alone_eV": 5.89}, "path": {"about": "From above to below, in r²SCAN+rVV10, without the finer mesh. Energies count from the landing from above, and the images' include the smearing's entropy.", "steps": [{"minimum_eV": 0.0, "height_A": 2.85, "nearest_neighbours_A": {"Ga": [2.53, 2.53, 2.87], "S": [2.57, 2.57]}}, {"hop": "climbed", "top_eV": 1.13, "images_height_A": [2.85, 2.75, 2.27, 1.95, 1.25, 0.96], "images_eV": [0.0, 0.3, 1.13, 0.65, 0.54, 0.09], "images_cell_moment_muB": [1.0, 1.0, 1.0, 1.0, 1.0, 1.0]}, {"minimum_eV": 0.09, "height_A": 0.96, "nearest_neighbours_A": {"Ga": [2.39, 2.39, 2.71, 2.71, 2.83, 3.02], "S": [2.69, 2.69]}}, {"hop": "climbed", "images_height_A": [0.96, 0.46, 0.13, 0.04, -0.29, -0.77, -1.49, -2.24, -2.81], "images_eV": [0.09, 0.54, -0.64, -0.85, 0.9, 1.09, 1.77, 1.63, 0.59], "images_cell_moment_muB": [1.0, 1.0, 1.0, 1.0, 1.0, 1.0, 1.0, 1.0, 1.0], "its_dips_relaxed": [{"minimum_eV": -1.13, "height_A": 0.11, "nearest_neighbours_A": {"Ga": [2.5, 2.51, 2.51, 2.58, 2.58, 2.58], "S": [2.67]}}]}, {"minimum_eV": 0.59, "height_A": -2.81, "nearest_neighbours_A": {"S": [2.16, 2.62, 2.62], "Ga": [2.59, 2.59, 2.79]}}, {"hop": "climbed", "top_eV": 1.26, "images_height_A": [-2.81, -2.88, -2.82, -2.77, -2.8, -2.79, -2.8], "images_eV": [0.59, 0.73, 0.93, 0.99, 1.26, 0.85, 0.62], "images_cell_moment_muB": [1.0, 1.0, 1.0, 1.0, 1.0, 1.0, 1.0]}, {"minimum_eV": 0.62, "height_A": -2.8, "nearest_neighbours_A": {"S": [2.15, 2.61, 2.64], "Ga": [2.57, 2.59, 2.9]}}, {"hop": "climbed", "top_eV": 1.29, "images_height_A": [-2.8, -3.04, -2.64, -2.95, -2.95, -2.54], "images_eV": [0.62, 1.29, 0.08, 0.99, 0.93, -0.01], "images_cell_moment_muB": [1.0, 1.0, 1.0, 1.0, 1.0, 1.0], "its_dips_relaxed": [{"minimum_eV": 0.05, "height_A": -2.54, "nearest_neighbours_A": {"S": [2.28, 2.47, 2.48], "Ga": [2.5, 2.79, 3.02]}}]}, {"minimum_eV": -0.01, "height_A": -2.54, "nearest_neighbours_A": {"S": [2.28, 2.47, 2.48], "Ga": [2.52, 2.81, 3.01]}}, {"hop": "climbed", "top_eV": 1.28, "images_height_A": [-2.54, -2.72, -2.74, -2.69, -2.59, -2.44, -1.9, -1.48, -1.41], "images_eV": [-0.01, 0.29, 1.05, 1.11, 1.28, 0.81, 0.32, -0.25, -0.88], "images_cell_moment_muB": [1.0, 1.0, 1.0, 1.0, 1.0, 1.0, 1.0, 1.0, 1.0]}, {"minimum_eV": -0.88, "height_A": -1.41, "nearest_neighbours_A": {"S": [2.38, 2.38, 2.41], "Ga": [2.52, 2.77]}}, {"hop": "climbed", "top_eV": 0.17, "images_height_A": [-1.41, -1.35, -1.46, -1.83, -1.96], "images_eV": [-0.88, -0.72, -0.01, 0.17, 0.08], "images_cell_moment_muB": [1.0, 1.0, 1.0, 1.0, 1.0]}, {"minimum_eV": 0.08, "height_A": -1.96, "nearest_neighbours_A": {"S": [2.34, 2.4, 2.4], "Ga": [2.59]}}], "crosses_this_far_from_the_axis_A": 0.3}, "structures": {"about": "Cartesian positions in Å, from r²SCAN+rVV10, of the guest and of 24 of the sheet's atoms about its way.", "cell": [[14.308, 0.0, 0.0], [-7.154, 12.391, 0.0], [0.0, 0.0, 19.0]], "empty": ["Ga -1.56 0.90 1.17", "Ga -1.74 1.00 -1.29", "S 0.00 0.00 -2.47", "Ga -3.56 4.09 1.24", "S -1.74 2.99 2.26", "S -1.79 3.10 -2.29", "Ga 0.00 -1.80 1.17", "Ga 0.00 -2.01 -1.29", "S 1.72 -3.00 2.26", "S 1.79 -3.10 -2.29", "Ga 1.56 0.90 1.17", "Ga 1.74 1.00 -1.29", "S 3.46 0.01 2.26", "S 3.58 0.00 -2.29", "Ga 0.00 4.12 1.22", "Ga 0.00 4.14 -1.22", "S 1.74 2.99 2.26", "S 1.79 3.10 -2.29", "S -3.46 0.01 2.26", "S -3.58 0.00 -2.29", "Ga -3.57 -2.06 1.22", "Ga -3.59 -2.07 -1.22", "S -1.72 -3.00 2.26", "S -1.79 -3.10 -2.29"], "landing_from_above": ["Nb 0.00 1.06 2.74", "Ga -1.78 0.84 0.96", "Ga -1.83 1.03 -1.44", "S 0.00 -0.01 -2.42", "Ga -3.57 4.06 1.23", "S -1.66 3.00 2.38", "S -1.79 3.15 -2.38", "Ga 0.00 -1.53 1.50", "Ga 0.00 -1.95 -1.01", "S 1.78 -3.02 2.30", "S 1.74 -3.06 -2.18", "Ga 1.79 0.84 0.96", "Ga 1.83 1.03 -1.44", "S 3.57 0.02 2.25", "S 3.64 -0.04 -2.42", "Ga 0.00 4.15 1.22", "Ga 0.00 4.11 -1.24", "S 1.66 3.00 2.38", "S 1.79 3.15 -2.38", "S -3.57 0.02 2.25", "S -3.64 -0.04 -2.42", "Ga -3.58 -2.07 1.23", "Ga -3.59 -2.06 -1.22", "S -1.78 -3.02 2.30", "S -1.74 -3.06 -2.18"], "landing_from_below": ["Nb -1.43 0.83 -1.65", "Ga -1.96 1.13 2.17", "Ga -0.45 0.26 0.67", "S 0.37 -0.22 -2.72", "Ga -3.67 4.21 1.31", "S -1.92 3.39 2.60", "S -1.82 3.12 -2.25", "Ga 0.01 -2.13 0.94", "Ga 0.12 -2.29 -1.47", "S 1.75 -3.01 2.19", "S 1.93 -3.23 -2.57", "Ga 1.85 1.06 0.94", "Ga 2.04 1.04 -1.47", "S 3.48 0.00 2.19", "S 3.76 -0.06 -2.57", "Ga -0.09 4.11 1.27", "Ga -0.03 4.12 -1.17", "S 1.74 3.03 2.19", "S 1.74 3.16 -2.39", "S -3.89 -0.03 2.60", "S -3.61 0.01 -2.25", "Ga -3.61 -1.98 1.27", "Ga -3.58 -2.03 -1.17", "S -1.76 -3.03 2.19", "S -1.87 -3.08 -2.39"], "deepest_minimum": ["Nb 0.11 -0.06 -0.04", "Ga -1.63 0.94 1.45", "Ga -1.76 1.01 -1.46", "S 0.04 -0.02 -2.72", "Ga -3.57 4.11 1.23", "S -1.79 3.10 2.33", "S -1.80 3.15 -2.35", "Ga -0.06 -1.99 1.55", "Ga -0.08 -2.16 -1.53", "S 1.80 -3.14 2.39", "S 1.83 -3.16 -2.37", "Ga 1.70 1.05 1.55", "Ga 1.84 1.15 -1.53", "S 3.63 0.01 2.40", "S 3.65 0.00 -2.38", "Ga 0.02 4.09 1.24", "Ga 0.02 4.10 -1.22", "S 1.81 3.18 2.44", "S 1.81 3.23 -2.46", "S -3.58 -0.01 2.34", "S -3.63 -0.02 -2.35", "Ga -3.53 -2.06 1.24", "Ga -3.54 -2.07 -1.22", "S -1.85 -3.16 2.44", "S -1.89 -3.19 -2.46"], "top_of_the_path": ["Nb -0.48 1.50 -1.64", "Ga -1.53 1.15 0.75", "Ga -2.62 0.54 -1.99", "S 0.28 -0.25 -2.89", "Ga -3.54 4.14 1.20", "S -1.78 3.05 2.23", "S -1.72 3.48 -2.41", "Ga 0.23 -1.62 1.20", "Ga 0.02 -1.93 -1.27", "S 1.81 -3.05 2.31", "S 1.84 -3.09 -2.20", "Ga 1.67 0.62 1.56", "Ga 2.01 0.95 -0.83", "S 3.72 -0.10 2.62", "S 3.56 -0.01 -2.22", "Ga 0.02 4.14 1.33", "Ga -0.01 4.38 -1.10", "S 1.73 2.93 2.32", "S 1.68 3.05 -2.15", "S -3.32 0.12 1.97", "S -4.33 -0.36 -2.89", "Ga -3.49 -1.99 1.08", "Ga -3.70 -2.15 -1.36", "S -1.64 -2.89 2.12", "S -1.79 -3.08 -2.30"]}, "notes_on_the_results": {"doubts": ["At the landing from below the guest has pulled one of the sheet's atoms from its place, so the opening has changed."]}, "run_times": ["relaxation with r²SCAN+rVV10 in our DFT code (4 atoms): 8 s on 8 vCPUs (AMD EPYC).", "starting structures, relaxed by the learned potential PET-MAD-S 1.6 (63 atoms): 28 s on 4 vCPUs (AMD EPYC).", "r²SCAN+rVV10 relaxations in our DFT code, with searches for lower electronic states, 29 runs (63 to 64 atoms): 27 to 789 s each on 16 vCPUs (AMD EPYC, Intel Xeon).", "a search for resting places and paths, by the learned potential PET-MAD-S 1.6 (64 atoms): 1,441 s on 8 vCPUs (AMD EPYC).", "r²SCAN+rVV10 climbing elastic band in our DFT code, with a search for lower electronic states at its top, 6 runs (64 atoms): 604 to 2,034 s each on 16 vCPUs (AMD EPYC, Intel Xeon).", "single points in our DFT code, with searches for lower electronic states, by r²SCAN+rVV10, rev-vdW-DF2, RPBE, 6 runs (1 to 64 atoms): 78 to 616 s each on 16 vCPUs (AMD EPYC, Intel Xeon).", "HSE06+rVV10 single point in our DFT code, started from r²SCAN+rVV10's, with searches for lower electronic states, 5 runs (1 to 64 atoms): 16 to 29 s each on one H100.", "single points in our DFT code, with searches for lower electronic states, by r²SCAN+rVV10 (63 atoms): 91 s on 16 vCPUs (AMD EPYC).", "HSE06+rVV10 single point in our DFT code, started from r²SCAN+rVV10's, with searches for lower electronic states (63 atoms): 15 s on one H200.", "r²SCAN+rVV10 relaxation of the solid metal in our DFT code (1 atoms): 10 s on 8 vCPUs (AMD EPYC)."]}